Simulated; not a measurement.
{"formula": "NaMgSbTe3", "space_group": "P2_1/m", "property": "orbital make-up of the electronic states", "method": {"name": "r²SCAN+rVV10, with Löwdin's projections of the states", "program": "our DFT code", "known_error": "In our tests on 61 crystals, our DFT code and VASP agreed within 0.05 eV on a centre and 1 point on a share nine times in ten, but another choice of orbitals often changes a share by 10 to 60% of itself, and typically moves a centre by 0.1 eV, or by 0.3 for an early metal's d and 0.7 for a metal's p."}, "notes": ["Our DFT code projects the states on free atoms' orbitals, made orthogonal by Löwdin's method, and our own script averages over energy, so counts and shares are approximate.", "A shell's centre is the mean energy of the middle 80% of its filled states, over all its element's atoms, and its marks are the means around their 10% and 90% points. Its count includes its share of the bonds, so a formally empty shell has one too.", "Energies are from the valence-band top, and states are counted down to −17 eV. A shell may have gaps between its marks, so its centre is a mean and needn't be a level. Weight in a distant band can pull a mark far out, and the centre too.", "The shares of the highest filled and the lowest empty state are means over any states that are degenerate with them. Those within 0.3 eV can differ, since a flatter band nearby can outweigh that state.", "The rest of the states lies in shells that aren't named, such as most elements' outer s, or in no orbital, as between the atoms. Most metals' empty p shells aren't projected on, so their neighbours' counts and shares take in part of that weight.", "These states are calculated without spin–orbit coupling, which would split Sb 5p and Te 5p.", "The remaining notes are on the crystal's structure and ground state.", "Without spin–orbit coupling, a narrow gap in r²SCAN+rVV10 of a compound of Sb, Te, Hg or Tl can be too wide as well as too narrow.", "With spin–orbit coupling a gap in r²SCAN+rVV10 is usually too narrow, so it needn't be nearer the real one than the gap without."], "caution": "The crystal's structure or ground state is in some doubt; see the notes after the results.", "structure": {"cell": {"a": 9.116, "b": 4.41, "c": 10.012, "beta": 102}, "sites": [["Na", "2e", 0.1941, 0.25, 0.2333], ["Mg", "2e", 0.0912, 0.25, 0.6063], ["Sb", "2e", 0.667, 0.25, 0.1282], ["Te", "2e", 0.1048, 0.25, 0.8858], ["Te", "2e", 0.5695, 0.25, 0.8393], ["Te", "2e", 0.7771, 0.25, 0.4923]], "relaxed_in": "r²SCAN+rVV10", "starting_structure": "a calculated one from the Alexandria database"}, "values": {"filled_shells": {"Sb 5s": {"electrons_per_atom": 1.9, "centre_eV": -8.46, "lower_mark_eV": -11.9, "upper_mark_eV": -1.4}, "Sb 5p": {"electrons_per_atom": 2.7, "centre_eV": null, "lower_mark_eV": null, "upper_mark_eV": -1.8}, "Te 5s": {"electrons_per_atom": 1.9, "centre_eV": -10.56, "lower_mark_eV": -11.6, "upper_mark_eV": -7.5}, "Te 5p": {"electrons_per_atom": 4.8, "centre_eV": -1.99, "lower_mark_eV": -4.0, "upper_mark_eV": -0.6}}, "shares_within_0.3_eV_of_the_valence_band_top_percent": {"Te 5p": 81, "Sb 5s": 12, "Sb 5p": 3, "the rest": 4}, "shares_within_0.3_eV_of_the_conduction_band_bottom_percent": {"Sb 5p": 55, "Te 5p": 24, "Te 5s": 9, "the rest": 12}, "shares_of_the_highest_filled_state_percent": {"Te 5p": 81, "Sb 5s": 13, "Sb 5p": 2, "the rest": 4}, "shares_of_the_lowest_empty_state_percent": {"Sb 5p": 61, "Te 5p": 16, "Te 5s": 12, "the rest": 11}}, "ground_state": {"method": "r²SCAN+rVV10", "program": "our DFT code", "energy_above_hull_meV_per_atom": 55, "magnetic_order": "none"}, "notes_on_the_results": {"notes": ["Part of Sb 5p lies far down, among the s bands, which pull its lower mark down to −8.7 eV, and can pull its centre too, which comes out at −3.55 eV, so neither is given as a value.", "The remaining notes are on the crystal's structure and ground state.", "Started from a learned potential's guess instead, DFT relaxes the crystal into another form, with space group P2_1/m and 31.76 Å³ per atom, which is 27 meV per atom lower, and which the energy above the hull doesn't count."]}, "run_times": {"this_property": ["Our DFT code, r²SCAN+rVV10 single point with density of states (12 atoms, 54 k-points, 546-point k-mesh for the density of states): 32 s on 16 vCPUs (AMD EPYC)."]}}